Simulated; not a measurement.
{"formula": "Ca2MgGe2O7", "space_group": "P-42_1m", "property": "infrared spectrum", "method": {"name": "r²SCAN, from the harmonic vibrations at Γ and the Born charges", "program": "dft", "known_error": "In our tests of r²SCAN on 200 measured infrared and Raman lines of 41 crystals, half of the frequencies were within 1.6% and nine in ten within 7%, soft ones worst, but no intensity was compared with a measurement."}, "notes": ["By symmetry, the optical modes are 10A1 + 7B1, seen in Raman spectra alone; 10B2 + 18E, seen in both Raman and infrared spectra; and 6A2, seen in neither.", "Only a few kinds of bond are examined in naming a mode's motion, so it may also stretch others.", "The lines are at their harmonic, transverse frequencies, and a negative one is imaginary. Stability away from Γ wasn't calculated. Intensities are areas, averaged over directions and for a mole of the formula as it's written. A relative one has the largest as 100, and is null where symmetry forbids the line. Brackets give the direction of the field that is absorbed. Only the main shares of the kinetic energy are given.", "The remaining notes are on the crystal's structure and ground state.", "The gap in r²SCAN is typically 20 to 30% too narrow, by our tests."], "caution": "Some of these results are doubtful; see the notes after them.", "values": {"infrared_active_lines": 28, "strongest_line_cm-1": null, "as_calculated_for_the_unstable_structure": {"strongest_line_cm-1": 749, "its_intensity_km_per_mol": 987, "total_intensity_km_per_mol": 6163, "highest_polar_longitudinal_frequency_cm-1": 874, "lines": [{"frequency_cm-1": -77, "symmetry": "A2", "relative_intensity": null, "raman_active": false, "kinetic_energy": "Ca 50%, O 46%"}, {"frequency_cm-1": 38, "symmetry": "E (⊥ c)", "relative_intensity": 0, "raman_active": true, "kinetic_energy": "O 61%, Ca 21%"}, {"frequency_cm-1": 51, "symmetry": "B1", "relative_intensity": null, "raman_active": true, "kinetic_energy": "Ca 84%"}, {"frequency_cm-1": 100, "symmetry": "E (⊥ c)", "relative_intensity": 48, "raman_active": true, "kinetic_energy": "Ca 42%, Ge 32%, O 24%"}, {"frequency_cm-1": 114, "symmetry": "A1", "relative_intensity": null, "raman_active": true, "kinetic_energy": "Ca 86%"}, {"frequency_cm-1": 125, "symmetry": "E (⊥ c)", "relative_intensity": 14, "raman_active": true, "kinetic_energy": "Ge 45%, Ca 29%, O 24%"}, {"frequency_cm-1": 130, "symmetry": "B1", "relative_intensity": null, "raman_active": true, "kinetic_energy": "Ge 51%, O 45%"}, {"frequency_cm-1": 130, "symmetry": "E (⊥ c)", "relative_intensity": 2, "raman_active": true, "kinetic_energy": "O 61%, Ge 20%, Ca 18%"}, {"frequency_cm-1": 146, "symmetry": "A1", "relative_intensity": null, "raman_active": true, "kinetic_energy": "Ge 58%, O 37%"}, {"frequency_cm-1": 148, "symmetry": "E (⊥ c)", "relative_intensity": 0, "raman_active": true, "kinetic_energy": "Ca 69%"}, {"frequency_cm-1": 173, "symmetry": "A2", "relative_intensity": null, "raman_active": false, "kinetic_energy": "Ge 48%, Ca 33%, O 19%"}, {"frequency_cm-1": 178, "symmetry": "A1", "relative_intensity": null, "raman_active": true, "kinetic_energy": "Ge 45%, O 32%, Ca 24%"}, {"frequency_cm-1": 179, "symmetry": "B2 (∥ c)", "relative_intensity": 19, "raman_active": true, "kinetic_energy": "Ca 62%, O 29%"}, {"frequency_cm-1": 181, "symmetry": "B1", "relative_intensity": null, "raman_active": true, "kinetic_energy": "O 52%, Mg 35%"}, {"frequency_cm-1": 208, "symmetry": "B2 (∥ c)", "relative_intensity": 6, "raman_active": true, "kinetic_energy": "O 44%, Mg 35%"}, {"frequency_cm-1": 209, "symmetry": "A2", "relative_intensity": null, "raman_active": false, "kinetic_energy": "O 92%"}, {"frequency_cm-1": 211, "symmetry": "E (⊥ c)", "relative_intensity": 0, "raman_active": true, "kinetic_energy": "O 75%"}, {"frequency_cm-1": 219, "symmetry": "B1", "relative_intensity": null, "raman_active": true, "kinetic_energy": "O 86%"}, {"frequency_cm-1": 225, "symmetry": "B2 (∥ c)", "relative_intensity": 11, "raman_active": true, "kinetic_energy": "Ge 46%, O 35%, Ca 19%"}, {"frequency_cm-1": 225, "symmetry": "E (⊥ c)", "relative_intensity": 21, "raman_active": true, "kinetic_energy": "O 73%"}, {"frequency_cm-1": 239, "symmetry": "A1", "relative_intensity": null, "raman_active": true, "kinetic_energy": "Ca 58%, O 38%"}, {"frequency_cm-1": 261, "symmetry": "E (⊥ c)", "relative_intensity": 16, "raman_active": true, "kinetic_energy": "Ca 71%, O 16%"}, {"frequency_cm-1": 269, "symmetry": "A1", "relative_intensity": null, "raman_active": true, "kinetic_energy": "O 81%, Ca 18%"}, {"frequency_cm-1": 273, "symmetry": "B2 (∥ c)", "relative_intensity": 1, "raman_active": true, "kinetic_energy": "O 40%, Ca 31%, Mg 20%"}, {"frequency_cm-1": 290, "symmetry": "E (⊥ c)", "relative_intensity": 45, "raman_active": true, "kinetic_energy": "O 58%, Ge 20%, Mg 20%"}, {"frequency_cm-1": 304, "symmetry": "B2 (∥ c)", "relative_intensity": 19, "raman_active": true, "kinetic_energy": "Ca 42%, O 37%, Ge 20%"}, {"frequency_cm-1": 309, "symmetry": "B1", "relative_intensity": null, "raman_active": true, "kinetic_energy": "O 70%, Ge 29%"}, {"frequency_cm-1": 319, "symmetry": "E (⊥ c)", "relative_intensity": 63, "raman_active": true, "kinetic_energy": "O 72%"}, {"frequency_cm-1": 322, "symmetry": "A2", "relative_intensity": null, "raman_active": false, "kinetic_energy": "O 61%, Ge 24%, Ca 15%"}, {"frequency_cm-1": 354, "symmetry": "E (⊥ c)", "relative_intensity": 15, "raman_active": true, "kinetic_energy": "O 50%, Mg 41%"}, {"frequency_cm-1": 365, "symmetry": "A1", "relative_intensity": null, "raman_active": true, "kinetic_energy": "O 59%, Ge 32%"}, {"frequency_cm-1": 422, "symmetry": "E (⊥ c)", "relative_intensity": 6, "raman_active": true, "kinetic_energy": "O 87%"}, {"frequency_cm-1": 428, "symmetry": "B2 (∥ c)", "relative_intensity": 0, "raman_active": true, "kinetic_energy": "O 79%"}, {"frequency_cm-1": 472, "symmetry": "A2", "relative_intensity": null, "raman_active": false, "kinetic_energy": "O 99%"}, {"frequency_cm-1": 488, "symmetry": "A1", "relative_intensity": null, "raman_active": true, "kinetic_energy": "O 81%, Ge 19%"}, {"frequency_cm-1": 514, "symmetry": "B2 (∥ c)", "relative_intensity": 11, "raman_active": true, "kinetic_energy": "O 71%, Ge 28%"}, {"frequency_cm-1": 534, "symmetry": "A1", "relative_intensity": null, "raman_active": true, "kinetic_energy": "O 83%, Ge 17%"}, {"frequency_cm-1": 541, "symmetry": "B1", "relative_intensity": null, "raman_active": true, "kinetic_energy": "O 52%, Mg 44%"}, {"frequency_cm-1": 544, "symmetry": "E (⊥ c)", "relative_intensity": 14, "raman_active": true, "kinetic_energy": "O 47%, Mg 46%"}, {"frequency_cm-1": 567, "symmetry": "E (⊥ c)", "relative_intensity": 4, "raman_active": true, "kinetic_energy": "O 59%, Mg 32%"}, {"frequency_cm-1": 577, "symmetry": "B2 (∥ c)", "relative_intensity": 61, "raman_active": true, "kinetic_energy": "O 60%, Mg 30%"}, {"frequency_cm-1": 742, "symmetry": "E (⊥ c)", "relative_intensity": 49, "raman_active": true, "kinetic_energy": "O 92%", "motion": "stretches Ge–O"}, {"frequency_cm-1": 749, "symmetry": "E (⊥ c)", "relative_intensity": 100, "raman_active": true, "kinetic_energy": "O 82%, Ge 16%", "motion": "stretches Ge–O"}, {"frequency_cm-1": 761, "symmetry": "B1", "relative_intensity": null, "raman_active": true, "kinetic_energy": "O 84%", "motion": "stretches Ge–O"}, {"frequency_cm-1": 772, "symmetry": "B2 (∥ c)", "relative_intensity": 60, "raman_active": true, "kinetic_energy": "O 87%", "motion": "stretches Ge–O"}, {"frequency_cm-1": 773, "symmetry": "A1", "relative_intensity": null, "raman_active": true, "kinetic_energy": "O 91%", "motion": "stretches Ge–O"}, {"frequency_cm-1": 776, "symmetry": "E (⊥ c)", "relative_intensity": 16, "raman_active": true, "kinetic_energy": "O 83%, Ge 17%", "motion": "stretches Ge–O"}, {"frequency_cm-1": 811, "symmetry": "A2", "relative_intensity": null, "raman_active": false, "kinetic_energy": "O 83%, Ge 16%", "motion": "stretches Ge–O"}, {"frequency_cm-1": 814, "symmetry": "A1", "relative_intensity": null, "raman_active": true, "kinetic_energy": "O 87%", "motion": "stretches Ge–O"}, {"frequency_cm-1": 820, "symmetry": "B2 (∥ c)", "relative_intensity": 13, "raman_active": true, "kinetic_energy": "O 86%", "motion": "stretches Ge–O"}, {"frequency_cm-1": 867, "symmetry": "E (⊥ c)", "relative_intensity": 9, "raman_active": true, "kinetic_energy": "O 93%", "motion": "stretches Ge–O"}]}}, "structure": {"cell": {"a": 7.982, "c": 5.143}, "sites": [["Ca", "4e", 0.1664, 0.6664, 0.4896], ["Mg", "2a", 0, 0, 0], ["Ge", "4e", 0.3554, 0.8554, 0.0595], ["O", "2c", 0, 0.5, 0.7952], ["O", "4e", 0.3605, 0.8605, 0.7246], ["O", "8f", 0.0864, 0.1726, 0.7775]], "relaxed_in": "r²SCAN", "starting_structure": "a calculated one from the Open Quantum Materials Database"}, "ground_state": {"method": "r²SCAN", "program": "dft", "energy_above_hull_meV_per_atom": 54, "magnetic_order": "none"}, "notes_on_the_results": {"notes": ["No line or strength counts as a value, since the structure is unstable.", "The Born charges, as means over directions and each element's atoms, are 2.43 for Ca, 1.88 for Mg, 2.85 for Ge and −1.78 for O. A line's dipole needn't follow from the mean Born charges, since their principal values run from 1.45 to 2.09 for Mg and from −2.84 to −1.35 for O.", "An imaginary frequency means that in r²SCAN the crystal would distort along that vibration. Moving the atoms along the vibration at 77i cm⁻¹ would lower the space group to P-4."]}, "run_times": {"this_property": ["r²SCAN DFPT Γ-point phonons, permittivity and Born charges with their ground state (24 atoms, 24 k-points, further k-points of its own for the field's response): 32 s on 16 vCPUs (AMD EPYC)."]}}